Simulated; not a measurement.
{"series": "B on As's site in different crystals", "what_changes": "the host, in order of its band gap", "about": "These values are gathered from the members' own records, and the series may have further members that aren't given here. A pair of members is compared in the methods that have both. The methods disagree on it if two put it in opposite orders, each by more than any stated margin, and it's otherwise too close to tell if one is within that margin. Signs are counted likewise. A percentage is null where the mean size is within the margin. Agreement between methods doesn't show that they're right.", "quantities": [{"quantity": "the acceptor level, at which it turns negative, in eV above the valence-band top", "methods_and_checks": ["Each member is one guest atom in a supercell at one k-point, corrected for the cell's size, and usually by a larger cell in r²SCAN, which in narrow gaps has four. With VASP its structures were searched for in PBEsol and relaxed in r²SCAN, with rVV10 where that is named. The hybrids HSE06 and DD-RSH-CAM, in our DFT code, start mainly from those and from each other's, and r²SCAN's levels are set against HSE06's band edges, so the three aren't independent. Spin–orbit coupling is left out. Where an element has several sites, members may be on different ones. A value that isn't settled is left out, and the members' own records have further doubts. On 104 measured levels r²SCAN was 14% of the gap off on average, which passed our mark. It missed on 3d metals on a site and in Ge. On 105 measured levels HSE06 was 13% of the gap off on average, which passed our mark. It missed on 3d metals on a site, on interstitials and in Ge. On 98 measured levels DD-RSH-CAM was 16% of the gap off on average, which passed our mark. It missed on 3d metals on a site, on interstitials, in Ge, on single acceptors, on interstitial hydrogen and on 3d metals. The tests of the method as it's run here weren't blind: the calculation, and our rules for which values count, were refined after results on those cases had been seen, though nothing was fitted to them. In earlier blind tests against measurement, all three passed our mark on hydrogen and missed it on single donors, and r²SCAN passed it on 3d metals and missed it on single acceptors. A level in the gap is never negative, so the tally of signs says nothing here."], "members": [{"member": "InAs (F-43m)", "note": "It is probably shallower than is given in r²SCAN+rVV10. It isn't settled in HSE06 and DD-RSH-CAM.", "r²SCAN+rVV10": 0.1}, {"member": "In3AlAs4 (P-43m)", "note": "It isn't settled in HSE06. It has no larger supercell.", "r²SCAN+rVV10": 0.0, "DD-RSH-CAM": 0.06}, {"member": "As2Se3 (C2/m)", "note": "It is (0/−2) in each method.", "r²SCAN+rVV10": 0.82, "HSE06": 0.84, "DD-RSH-CAM": 0.84}, {"member": "GaAs (F-43m)", "note": "A hydrogen-like model gives it in r²SCAN. It isn't settled in HSE06 and DD-RSH-CAM.", "r²SCAN": 0.03}, {"member": "Al2SbAs (P-4m2)", "note": "A spread carrier makes it less sure in HSE06 and DD-RSH-CAM. It isn't settled in r²SCAN+rVV10.", "HSE06": 0.26, "DD-RSH-CAM": 0.3}, {"member": "Ga7AlAs8 (F-43m)", "note": "It is (0/−2) in r²SCAN. It isn't settled in HSE06 and DD-RSH-CAM.", "r²SCAN": 0.24}, {"member": "Al4Sb3As (P-43m)", "note": "A spread carrier makes it less sure in HSE06 and DD-RSH-CAM.", "r²SCAN+rVV10": 0.32, "HSE06": 0.17, "DD-RSH-CAM": 0.24}, {"member": "Al8SbAs7 (F-43m)", "note": "None is counted, though there may be one, in r²SCAN. It isn't settled in HSE06 and DD-RSH-CAM."}, {"member": "GaAlAs2 (P-4m2)", "note": "A spread carrier makes it less sure in HSE06 and DD-RSH-CAM. It isn't settled in r²SCAN.", "HSE06": 0.27, "DD-RSH-CAM": 0.37}, {"member": "As2Se3 (P2_1/c)", "note": "It is (0/−2) in HSE06 and DD-RSH-CAM. None is counted, though there may be one, in r²SCAN+rVV10.", "HSE06": 2.03, "DD-RSH-CAM": 2.11}, {"member": "AlAs (F-43m)", "note": "It isn't settled in r²SCAN.", "HSE06": 0.35, "DD-RSH-CAM": 0.47}, {"member": "InAl3As4 (P-43m)", "note": "It is probably shallower than is given in r²SCAN.", "r²SCAN": 0.23, "HSE06": 0.44, "DD-RSH-CAM": 0.49}], "agreement": {"margin": 0.05, "all methods": {"on_each_member's_sign": {"agree": 7, "disagree": 0, "too_close_to_tell": 1}, "on_each_pair's_order": {"agree": 21, "disagree": 0, "too_close_to_tell": 2}}, "HSE06 against DD-RSH-CAM": {"on_each_member's_sign": {"agree": 7, "disagree": 0}, "on_each_pair's_order": {"agree": 19, "disagree": 0, "too_close_to_tell": 2}, "mean_difference": -0.0657, "mean_absolute_difference_as_percent_of_the_mean_size": 9.5, "mean_absolute_difference_in_changes_between_members_as_percent_of_their_mean_size": 7.5}, "r²SCAN+rVV10 against DD-RSH-CAM": {"on_each_member's_sign": {"agree": 2, "disagree": 0, "too_close_to_tell": 1}, "on_each_pair's_order": {"agree": 3, "disagree": 0}, "mean_difference": 0.0, "mean_absolute_difference_as_percent_of_the_mean_size": 14.0, "mean_absolute_difference_in_changes_between_members_as_percent_of_their_mean_size": 17.9}}}, {"quantity": "formation energy from the elements at 0 K, with the Fermi level in mid-gap, in eV", "methods_and_checks": ["The guest comes from its element at 0 K, and any atom that it replaces returns to its own, so no compound limits their chemical potentials. The Fermi level is in the middle of HSE06's gap, and each method has its own lowest charge there. The elements have r²SCAN's structures and magnetic orders in each method, but for weak moments and moves worth under 0.05 eV, and any change that r²SCAN found in a larger supercell is added in each. Unless it's noted otherwise, the r²SCAN and rev-vdW-DF2 values are VASP's, shifted by our DFT code's difference from it on single points in r²SCAN. The HSE06 value comes from the same code and supercells as its levels, with no dispersion forces. The rev-vdW-DF2 value comes from single points in VASP on r²SCAN's structures and spins, at each charge within 0.5 eV of the lowest in r²SCAN. HSE06's and rev-vdW-DF2's formation energies haven't been checked against measurements."], "members": [{"member": "InAs (F-43m)", "r²SCAN+rVV10": 3.56, "rev-vdW-DF2": 3.15}, {"member": "In3AlAs4 (P-43m)", "note": "It has no larger supercell.", "r²SCAN+rVV10": 3.44, "HSE06": 3.56, "rev-vdW-DF2": 2.93}, {"member": "As2Se3 (C2/m)", "r²SCAN+rVV10": 0.61, "HSE06": 0.32, "rev-vdW-DF2": 0.79}, {"member": "GaAs (F-43m)", "r²SCAN": 2.33, "HSE06": 2.49, "rev-vdW-DF2": 1.91}, {"member": "Al2SbAs (P-4m2)", "r²SCAN+rVV10": 3.29, "HSE06": 3.25, "rev-vdW-DF2": 2.76}, {"member": "Ga7AlAs8 (F-43m)", "r²SCAN": 2.36, "rev-vdW-DF2": 1.91}, {"member": "Al4Sb3As (P-43m)", "r²SCAN+rVV10": 3.08, "HSE06": 3.04, "rev-vdW-DF2": 2.57}, {"member": "Ga3AlAs4 (P-43m)", "r²SCAN": 2.48, "HSE06": 2.63, "rev-vdW-DF2": 2.02}, {"member": "Al8SbAs7 (F-43m)", "r²SCAN": 3.38, "HSE06": 3.37, "rev-vdW-DF2": 2.87}, {"member": "GaAlAs2 (P-4m2)", "r²SCAN": 2.73, "HSE06": 2.83, "rev-vdW-DF2": 2.25}, {"member": "As2Se3 (P2_1/c)", "r²SCAN+rVV10": 0.65, "HSE06": 0.59, "rev-vdW-DF2": 0.74}, {"member": "AlAs (F-43m)", "r²SCAN": 3.39, "HSE06": 3.38, "rev-vdW-DF2": 2.87}, {"member": "InAl3As4 (P-43m)", "r²SCAN": 2.97, "HSE06": 3.03, "rev-vdW-DF2": 2.45}], "agreement": {"margin": 0.1, "all methods": {"on_each_member's_sign": {"agree": 13, "disagree": 0}, "on_each_pair's_order": {"agree": 60, "disagree": 0, "too_close_to_tell": 6}}, "HSE06 against rev-vdW-DF2": {"on_each_member's_sign": {"agree": 11, "disagree": 0}, "on_each_pair's_order": {"agree": 50, "disagree": 0, "too_close_to_tell": 5}, "mean_difference": 0.394, "mean_absolute_difference_as_percent_of_the_mean_size": 23.1, "mean_absolute_difference_in_changes_between_members_as_percent_of_their_mean_size": 38.1}, "r²SCAN against rev-vdW-DF2": {"on_each_member's_sign": {"agree": 7, "disagree": 0}, "on_each_pair's_order": {"agree": 19, "disagree": 0, "too_close_to_tell": 2}, "mean_difference": 0.48, "mean_absolute_difference_as_percent_of_the_mean_size": 20.6, "mean_absolute_difference_in_changes_between_members_as_percent_of_their_mean_size": 9.4}, "r²SCAN+rVV10 against rev-vdW-DF2": {"on_each_member's_sign": {"agree": 6, "disagree": 0}, "on_each_pair's_order": {"agree": 14, "disagree": 0, "too_close_to_tell": 1}, "mean_difference": 0.282, "mean_absolute_difference_as_percent_of_the_mean_size": 17.2, "mean_absolute_difference_in_changes_between_members_as_percent_of_their_mean_size": 29.2}}}]}